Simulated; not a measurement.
{"formula": "PtS", "space_group": "P4_2/mmc", "property": "a structure, formation energy and energy above competing phases from up to four learned potentials", "method": {"name": "a look by learned potentials, starting from the crystal as relaxed in r²SCAN", "program": "UPET 0.3.1; MACE 0.3.16; ASE 3.30", "run_in": "the learned potential PET-MAD", "as_run": ["Learned potentials relaxed the crystal again, with its symmetry kept, so the structure and all values here come from their relaxations and not from DFT's. They give no moments and no gap. This is PET-MAD's structure."], "in_general": "Up to four learned potentials, and not DFT, relax the crystal, its elements and its likeliest competing phases: PET-MAD 1.6 and PET-OMATPES, which learned r²SCAN, and PET-OMat and MACE-MPA-0, which learned PBE. The first that suits it gives the values. None has dispersion or tells magnetic orders apart. For nine in ten dense, nonmagnetic crystals, volume was within 1% of r²SCAN's, and energy above competing phases within 25 meV per atom. ASE relaxes each structure, and our own scripts compare their energies. A gas is taken as a solid, with a fixed correction to r²SCAN's gas in the potentials that learned that functional."}, "notes": ["potential | learned from | space group | volume (Å³ per atom) | formation energy (eV per atom) | height above the lowest mixture (meV per atom) | height above the formula's lowest other listed structure (meV per atom)", "Fixed settings of the potentials' relaxations of a crystal and its competing phases, unless a run says otherwise: BFGS moves the atoms and the cell together, in steps of up to 0.15 Å, until the forces are under 0.003 eV/Å or ten energies in a row lie within 0.04 meV per atom. It stops after 300 steps, or fewer in a cell of over 20 atoms, and has then settled only if its energy moved by under 2 meV per atom in the last fifth of those steps."], "structure": {"cell": {"a": 3.495, "c": 6.112}, "sites": [["Pt", "2c", 0, 0.5, 0], ["S", "2e", 0, 0, 0.25]], "relaxed_in": "r²SCAN", "starting_structure": "a measured one from the Crystallography Open Database"}, "values": {"volume_in_a_learned_potential_at_its_own_relaxed_structure_in_Å³_per_atom": 18.63, "formation_energy_in_a_learned_potential_at_its_own_relaxed_structures_in_eV_per_atom": -0.54, "energy_above_competing_phases_in_a_learned_potential_at_its_own_relaxed_structures_in_meV_per_atom": -120}, "notes_on_the_results": {"notes": ["Learned potentials relaxed the crystal again, with its symmetry kept, so the structure and all values here come from their relaxations and not from DFT's. They give no moments and no gap. This is PET-MAD's structure.", "Relaxed PtS: space group P4_2/mmc, 4 atoms in the primitive cell, 18.63 Å³ per atom, 10.12 g/cm³", "{\"group\": \"P4_2/mmc\", \"cell\": {\"a\": 3.489, \"c\": 6.121}, \"sites\": [[\"Pt\", \"2c\", 0, 0.5, 0], [\"S\", \"2e\", 0, 0, 0.25]]}", "Neighbours: Pt has 4 S at 2.32 Å [PtS₄ square, angles 83 to 97°]. S has 4 Pt at 2.32 Å. The shortest Pt–Pt distance is 3.49 Å.", "PET-MAD | r²SCAN | P4_2/mmc | 18.63 | −0.540 | −120 | −44", "PET-OMATPES | r²SCAN | P4_2/mmc | 18.67 | −0.536 | −113 | −43", "PET-OMat | PBE | P4_2/mmc | 19.02 | −0.425 | −95 | −44", "MACE-MPA-0 | PBE | P4_2/mmc | 19.08 | −0.419 | −109 | −47", "Each potential's energies are on its own scale. It relaxed the elements too, and the listed phases that were likeliest to compete: 4 compounds of other formulas and one other structure of this formula. In PET-MAD the energy above these competing phases is −120 meV per atom, which is the height above the mixture.", "In each potential, the lowest mixture is 75% Pt₅S₄ (structure by analogy, space group P2_1/c) and 25% PtS₂ (from the Materials Project, space group P-3m1), by atoms. In each potential, the formula's lowest other listed structure is PtS (from the Materials Project, space group P4_2/m).", "Relaxing the crystal took 4 steps in PET-MAD, 5 steps in PET-OMATPES (from PET-MAD's result), 8 steps in PET-OMat and 3 steps in MACE-MPA-0."]}, "run_times": {"this_calculation": ["The learned potentials MACE-MPA-0, PET-MAD, PET-OMat and PET-OMATPES, relaxation in each, 10 runs: from 20 s (4 atoms) to 1.9 min (32 atoms) on 4 vCPUs (AMD EPYC), summing to 6.0 min."]}}